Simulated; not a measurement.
{"material": "amorphous Si₈₈Mg₁₂ oxynitride with 6% N", "family": "silicate glasses and oxynitrides", "design": {"base": "Si", "second": "Mg", "second_percent": 12, "third": null, "third_percent": 0, "fourth": null, "fourth_percent": 0, "nitrogen": 6}, "nominal_atomic_percent": {"Mg": 4.25, "N": 3.88, "O": 60.73, "Si": 31.15}, "method": "The learned potential PET-MAD-S 1.6 cooled 6 melts of about 100 atoms (starting temperature 4200 to 4500 K) at 93 to 99 K/ps, with its pressure corrected to DFT's, to 45% of their starting temperature, and then to 300 K in a few ps. r²SCAN+rVV10 then relaxed each glass's atoms and volume at 0 K. Springs kept the hot anions from pairing. So fast a quench leaves more disorder than a real glass has, and the composition may really crystallise or unmix. VASP then calculated the cells in r²SCAN+rVV10 at one k-point, without spin. A cell counts as relaxed if no force is over 0.15 eV/Å. A learned potential proposes how the ions follow a strain or a field, and directions in which it slides are pinned. That can leave one cell's modulus a fifth too high. The moduli are Voigt's averages, an upper bound. Neighbours are counted within 1.32 times the cation's usual distance to its three nearest anions, and their means are over the cations. The mean bond length averages each kind of bond's median. The formation energy is from the elements' crystals and molecules, whose runs had their own cutoff and k-meshes, with no correction. The electrons' responses are plain r²SCAN's. The spectrum is of independent electrons on a finer mesh, with the empty bands raised by HSE06's shift. Tauc's line is fitted where α is 30,000 to 200,000 per cm, and no gap is given where it ends well below the cells' lowest transitions. The index is at 633 nm, from ε∞ in a finite field, with that spectrum's dispersion.", "check_against_measurements": {"summary": "Against measurements on dense films and bulk glasses of oxides and oxynitrides, this method's mean error, and its root-mean-square error in a change, were: density 1% low and 5% (45 cases); Young's modulus 18% low and 21% (29 cases); index 1% high and 3% (34 cases); dielectric constant κ 3% low and 37% (76 cases); Tauc gap 13% low and 23% (31 cases, and 1 with no value). Over amorphous materials of all sorts, they were 1% high and 2% for 50 bond lengths, and 1% high and 13% for 53 coordination numbers. No formation energy or thermal conductivity was compared.", "properties": {"density": {"bar": "met", "least_change_taken_as_resolved": "12%"}, "Young's modulus": {"bar": "missed, with an error in a change of 21% (23% among films), against a bar of 11% and 64% for predicting no change", "least_change_taken_as_resolved": "26%"}, "refractive index": {"bar": "missed, with an error in a change of 4.1% among films, against a bar of 3.5% and 19% for predicting no change", "least_change_taken_as_resolved": "7%"}, "dielectric constant κ": {"bar": "missed, with an error in a change of 37% (45% among films), against a bar of 15% and 90% for predicting no change", "least_change_taken_as_resolved": "57%"}, "Tauc gap": {"bar": "missed, with an error in a change of 23%, against a bar of 9% and 39% for predicting no change", "least_change_taken_as_resolved": "26%"}, "mean bond length": {"bar": "missed, with an error in a change of 2.7% among films, against a bar of 2% and 22% for predicting no change", "least_change_taken_as_resolved": "4%"}, "mean coordination number": {"bar": "missed, with an error in a change of 13% (15% among films), against a bar of 10% and 69% for predicting no change", "least_change_taken_as_resolved": "17%"}}}, "density_g_per_cm3": {"mean": 2.46, "standard_error": 0.047, "cells": 6}, "youngs_modulus_gpa": {"mean": 81.001, "standard_error": 4.956, "cells": 6}, "refractive_index": {"mean": 1.537, "standard_error": 0.013, "cells": 4}, "static_dielectric_constant": {"mean": 4.811, "standard_error": 0.099, "cells": 4}, "tauc_gap_ev": {"mean": 6.096, "standard_error": 0.387, "cells": 4}, "mean_coordination": {"mean": 4.047, "standard_error": 0.025, "cells": 6}, "mean_bond_length_angstrom": {"mean": 1.682, "standard_error": 0.003, "cells": 6}, "formation_energy_ev_per_atom": {"mean": -2.807, "standard_error": 0.007, "cells": 6}, "reuss_lower_bound_on_youngs_modulus_gpa": 73.05, "neighbours": {"Mg": {"N": {"number": 0.4, "median_distance_angstrom": 2.13}, "O": {"number": 4.04, "median_distance_angstrom": 2.025}}, "N": {"Mg": {"number": 0.417, "median_distance_angstrom": 2.13}, "Si": {"number": 2.583, "median_distance_angstrom": 1.706}}, "O": {"Mg": {"number": 0.277, "median_distance_angstrom": 2.025}, "Si": {"number": 1.888, "median_distance_angstrom": 1.623}}, "Si": {"N": {"number": 0.33, "median_distance_angstrom": 1.706}, "O": {"number": 3.665, "median_distance_angstrom": 1.623}}}, "spectrum": {"note": "Near and below the gap it includes the defect states that so fast a quench leaves.", "photon_energy_ev": [5.1, 5.6, 6.1, 6.6, 7.1, 7.6, 8.1, 8.6, 9.1], "epsilon_2": [0.001, 0.02, 0.033, 0.06, 0.147, 0.217, 0.367, 0.519, 0.759]}, "notes_on_the_results": {"remarks": ["HSE06's highest filled and lowest empty levels at Γ, which may be a defect's, lie 5.28, 5.25, 5.21, 5.25 eV apart in the cells. It puts the six levels on each side of the gap 1.08 eV further apart, on average, than r²SCAN does.", "Tauc's line is fitted to the cells' mean r²SCAN spectrum of independent electrons, raised by that much, where α is 30,000 to 200,000 cm⁻¹. α first reaches 10,000 cm⁻¹ at 6.60 eV and 100,000 cm⁻¹ at 8.35 eV.", "The cells' own indices are 1.510, 1.521, 1.561, 1.556, and those cells' mean density is 2.435 g/cm³."]}, "run_times": ["melt and quench on the learned potential PET-MAD-S 1.6 (with VASP's single points, to correct its pressure), 6 runs (99 to 102 atoms): 6,789 to 7,470 s each on 4 vCPUs (AMD EPYC).", "r²SCAN+rVV10 relaxation in VASP, 6 runs (99 to 102 atoms): 205 to 809 s each on 16 vCPUs (AMD EPYC, Intel Xeon).", "r²SCAN response to a field in VASP, 4 runs (99 to 102 atoms): 1,165 to 1,761 s each on 16 vCPUs (AMD EPYC).", "r²SCAN response to a field in VASP (again, by damped steps, as the Born charges had missed their sum rule), 3 runs (99 to 101 atoms): 1,643 to 2,601 s each on 16 vCPUs (AMD EPYC).", "r²SCAN+rVV10 force constants in VASP, 4 runs (99 to 102 atoms): 596 to 728 s each on 16 vCPUs (AMD EPYC).", "r²SCAN+rVV10 elastic constants in VASP, 6 runs (99 to 102 atoms): 736 to 1,364 s each on 16 vCPUs (AMD EPYC, Intel Xeon).", "HSE06 levels in VASP, 4 runs (99 to 102 atoms): 162 to 194 s each on 16 vCPUs (AMD EPYC, Intel Xeon).", "r²SCAN optical spectrum in VASP, 4 runs (99 to 102 atoms): 315 to 796 s each on 16 vCPUs (AMD EPYC, Intel Xeon)."]}